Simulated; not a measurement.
{"formula": "Ni2RhSb", "space_group": "C2/m", "property": "band gap", "method": {"name": "HSE06, without phonons or spin–orbit coupling", "program": "dft", "known_error": "In our tests HSE06 closed several narrow gaps, of up to 0.3 eV, and an optical one of 0.75 eV. A zero can also be false where the real crystal has a lower symmetry."}, "notes": ["The run keeps the crystal's symmetry, so it could miss a gap that needs orbitals or charges to order.", "An atomic sphere holds only a third to three quarters of a 4d or 5d ion's spin."], "caution": "Some of these results are doubtful; see the notes after them.", "values": {"band_gap_eV": 0.0, "sizes_of_the_largest_moments_within_atomic_spheres_μB": {"Ni": 0.96, "Rh": 0.17}}, "structure": {"cell": {"a": 8.205, "b": 3.861, "c": 7.721, "beta": 117.83}, "sites": [["Ni", "2a", 0, 0, 0], ["Ni", "2c", 0, 0, 0.5], ["Ni", "4i", 0.2477, 0, 0.3823], ["Rh", "4i", 0.2548, 0, 0.8695], ["Sb", "4i", 0.4995, 0, 0.2597]], "relaxed_in": "r²SCAN", "starting_structure": "a calculated one from the Alexandria database"}, "ground_state": {"method": "r²SCAN", "program": "dft", "energy_above_hull_meV_per_atom": 104, "band_gap_eV": 0.0, "band_gap_with_spin_orbit_eV": 0.0, "magnetic_order": "antiferromagnetic"}, "notes_on_the_results": {"notes": ["HSE06's run for the gap ends with other moments than the ground state's: the moment on one Ni goes from 0.04 to 0.77 μB.", "The remaining notes are on the crystal's structure and ground state.", "DFT often gives a metal weak moments that the real one lacks, so this one's may not be real."]}, "run_times": {"this_property": ["HSE06 single point with band energies (32 atoms, 20 k-points, bands at 15 k-points, spin-polarised): 4.9 min on 32 vCPUs (Intel Xeon).", "HSE06 single point (32 atoms, 20 k-points, spin-polarised): 5.6 min on 16 vCPUs (Intel Xeon).", "Together these used 4.1 vCPU-hours."]}}